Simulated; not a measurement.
{"formula": "MnIn2SnO6", "space_group": "R3", "property": "phonon spectrum", "method": {"name": "harmonic phonons by finite displacements in r²SCAN+U", "program": "The DFT code for the forces and phonopy 4.13 for the interpolation, with our own scripts for the force constants and sums", "known_error": "In our tests of r²SCAN on magnetic insulators, mostly with a U, the highest optical frequency at Γ, without any longitudinal shift, was typically 1% from the measured one and at worst 35% (17 crystals), and the entropy, which lacks the spins' part, up to 22% too low (4)."}, "notes": ["The force constants are from frozen waves at 8 distinct wavevectors, on a superlattice that is at least 10 Å across.", "Its magnetic state has less symmetry than its space group, as has any distortion that comes with it, which can split modes, and where it makes two kinds of one named point, the softer is listed.", "The LO–TO splitting is from Born charges and ε∞ found by perturbation theory with PBEsol+U, on the crystal as relaxed in PBEsol+U, with a U of 3.9 eV on Mn, so the longitudinal modes and the highest frequency are less sure than the rest.", "The optical frequencies at Γ are without the shift of the longitudinal modes.", "The sums over the modes are given whether or not the crystal survives to each temperature, and leave out anharmonicity, thermal expansion and the spins' part.", "An instability between the calculated wavevectors could be missed, as could a weak one to a uniform strain.", "The Debye temperature is that of a Debye spectrum with the same mean frequency, and can lie far from the usual one, which rests on the sound waves.", "The dispersion's lines are in the reciprocal axes of the conventional cell, and run from Γ up to the wave that doubles the primitive cell. A point with * is interpolated, which is least sure for the lowest branches, and can make a real mode imaginary. At ζ = 0 the longitudinal modes have their shift for that direction. The moments make some equivalent directions unlike. Each line is only one of those, and its indices don't say which.", "Wavevectors q are in the reciprocal axes of the conventional cell.", "The values leave out spin–orbit coupling.", "The remaining notes are on the crystal's structure and ground state.", "In our tests on oxides of divalent Mn or Ni, the gap in r²SCAN with a U was mostly too narrow, by up to 1.8 eV.", "r²SCAN+U can choose the wrong magnetic order, or give one to a crystal that really has none."], "values": {"has_imaginary_modes": false, "highest_frequency_cm-1": 640, "optical_frequencies_at_gamma_cm-1": [128, 172, 172, 172, 193, 193, 220, 228, 228, 267, 267, 303, 308, 308, 375, 390, 390, 437, 437, 461, 493, 493, 500, 581, 591, 591, 621], "highest_longitudinal_frequency_at_gamma_cm-1": 632, "frequencies_at_zone_boundary_cm-1": {"q = (0, 0, 3/2)": [89, 89, 117, 117, 118, 128, 179, 213, 215, 215, 229, 229, 282, 283, 316, 316, 357, 379, 399, 399, 426, 426, 497, 524, 524, 568, 568, 577, 595, 640], "q = (0, 1/2, 1)": [90, 105, 113, 119, 127, 149, 165, 167, 181, 203, 238, 251, 273, 297, 313, 325, 340, 344, 396, 422, 454, 463, 483, 497, 524, 551, 559, 587, 611, 631], "q = (1/2, 0, 1/2)": [91, 92, 98, 114, 129, 135, 192, 193, 199, 219, 228, 241, 253, 277, 293, 324, 347, 373, 412, 415, 428, 455, 468, 484, 507, 551, 585, 596, 619, 628]}, "dispersion_cm-1": {"(ζ, 0, 0)": {"ζ = 0": [0, 0, 0, 128, 172, 172, 173, 193, 193, 220, 228, 232, 267, 269, 303, 308, 335, 375, 390, 396, 437, 461, 486, 493, 500, 567, 581, 591, 618, 621], "ζ = 3/4*": [77, 87, 113, 124, 133, 145, 169, 181, 198, 219, 238, 244, 271, 284, 304, 323, 344, 366, 406, 411, 437, 457, 482, 496, 516, 550, 579, 586, 607, 633], "ζ = 3/2": [90, 105, 113, 119, 127, 149, 165, 167, 181, 203, 238, 251, 273, 297, 313, 325, 340, 344, 396, 422, 454, 463, 483, 497, 524, 551, 559, 587, 611, 631]}, "(ζ, ζ, 0)": {"ζ = 0": [0, 0, 0, 128, 172, 172, 173, 193, 193, 220, 228, 232, 267, 269, 303, 308, 335, 375, 390, 396, 437, 461, 486, 493, 500, 567, 581, 591, 618, 621], "ζ = 1/3*": [93, 102, 108, 116, 124, 137, 157, 177, 202, 226, 236, 243, 264, 279, 301, 326, 340, 368, 407, 414, 445, 458, 477, 484, 510, 551, 581, 590, 614, 631], "ζ = 1/2": [90, 105, 113, 119, 127, 149, 165, 167, 181, 203, 238, 251, 273, 297, 313, 325, 340, 344, 396, 422, 454, 463, 483, 497, 524, 551, 559, 587, 611, 631]}, "(0, 0, ζ)": {"ζ = 0": [0, 0, 0, 130, 172, 172, 172, 193, 193, 228, 228, 254, 267, 267, 308, 308, 364, 377, 390, 390, 437, 437, 484, 493, 493, 578, 585, 591, 591, 632], "ζ = 3/4*": [54, 55, 93, 126, 144, 146, 166, 205, 206, 229, 231, 238, 268, 282, 303, 320, 361, 378, 391, 396, 433, 436, 491, 503, 506, 578, 580, 584, 589, 636], "ζ = 3/2": [89, 89, 117, 117, 118, 128, 179, 213, 215, 215, 229, 229, 282, 283, 316, 316, 357, 379, 399, 399, 426, 426, 497, 524, 524, 568, 568, 577, 595, 640]}}, "density_of_states": {"bin_width_cm-1": 40, "percent_of_modes": [0, 2, 9, 9, 9, 7, 8, 6, 7, 4, 7, 7, 7, 3, 7, 7]}, "mean_frequency_cm-1": 332, "mean_frequency_by_element_cm-1": {"Mn": 190, "In": 172, "Sn": 210, "O": 429}, "debye_temperature_of_the_mean_frequency_K": 637, "widest_gap_cm-1": 22, "branch_groups": [{"branches": 18, "range_cm-1": [0, 379], "kinetic_energy_percent": {"O": 37, "In": 32, "Mn": 16, "Sn": 15}}, {"branches": 7, "range_cm-1": [389, 526], "kinetic_energy_percent": {"O": 95}}, {"branches": 5, "range_cm-1": [548, 640], "kinetic_energy_percent": {"O": 96}}], "zero_point_energy_meV_per_atom": 61.7, "vibrational_free_energy_meV_per_atom": {"50 K": 62, "100 K": 60, "200 K": 51, "298 K": 34, "600 K": -56, "1000 K": -230}, "vibrational_entropy_J_per_K_mol_atoms": {"50 K": 1.2, "100 K": 4.8, "200 K": 13.1, "298 K": 20.2, "600 K": 35.5, "1000 K": 47.7}, "isochoric_heat_capacity_J_per_K_mol_atoms": {"50 K": 2.9, "100 K": 8.1, "200 K": 15.8, "298 K": 19.7, "600 K": 23.4, "1000 K": 24.4}, "isochoric_specific_heat_at_298_K_J_per_g_K": 0.395, "mean_on_site_force_constant_N_per_m": {"Mn": 135, "In": 259, "Sn": 409, "O": 190}, "rms_displacement_along_one_axis_at_298_K_Å": {"Mn": 0.078, "In": 0.066, "Sn": 0.06, "O": 0.076}, "rms_displacement_along_one_axis_at_0_K_Å": {"Mn": 0.043, "In": 0.033, "Sn": 0.03, "O": 0.054}, "rms_displacement_by_axis_at_298_K_Å": {"Mn": {"c": 0.085, "perpendicular to c": 0.074}, "In": {"c": 0.07, "perpendicular to c": 0.063}, "Sn": {"c": 0.064, "perpendicular to c": 0.058}, "O": {"c": 0.082, "perpendicular to c": 0.074}}}, "structure": {"cell": {"a": 5.446, "c": 14.479}, "sites": [["Mn", "3a", 0, 0, 0], ["In", "3a", 0, 0, 0.2171], ["In", "3a", 0, 0, 0.7208], ["Sn", "3a", 0, 0, 0.5107], ["O", "9b", 0.0007, 0.7104, 0.6086], ["O", "9b", 0.0175, 0.3163, 0.1126]], "relaxed_in": "r²SCAN+U (U = 1.7 eV on Mn)", "starting_structure": "a calculated one from the Alexandria database"}, "ground_state": {"method": "r²SCAN+U", "program": "dft", "energy_above_hull_meV_per_atom": 17, "magnetic_order": "antiferromagnetic"}, "notes_on_the_results": {"notes": ["The zone's boundary is listed only where a wave doubles the cell. The softest mode there has 44% of its kinetic energy on In, 38% on Sn and 16% on O, and moves the atoms mostly perpendicular to c.", "The forces are those of its calculated antiferromagnetic order at 0 K."]}, "run_times": {"this_property": ["r²SCAN+U single point, 280 runs (spin-polarised): from 21 s (20 atoms, 240 k-points) to 2.4 min (40 atoms, 120 k-points) on 16 vCPUs, summing to 5.2 h.", "PBEsol+U single point (20 atoms, 36 k-points, spin-polarised): 20 s on 4 vCPUs (AMD EPYC).", "PBEsol+U single point, 2 runs (20 atoms, spin-polarised): 23 s (160 k-points) and 27 s (192 k-points) on 16 vCPUs (AMD EPYC).", "PBEsol+U relaxation (20 atoms, 72 k-points, spin-polarised, 4 steps): 27 s on 16 vCPUs (AMD EPYC).", "PBEsol+U single point with band energies, 2 runs (20 atoms, 160 k-points, spin-polarised): 29 s (bands at 30 k-points) and 77 s (bands at 274 k-points) on 16 vCPUs (AMD EPYC).", "PBEsol+U DFPT permittivity and Born charges with their ground state (20 atoms, 160 k-points, further k-points of its own for the field's response, spin-polarised): 6.4 min on 16 vCPUs (AMD EPYC).", "phonopy, phonon spectrum and thermal properties from given force constants (10 atoms): 7 s on 4 vCPUs (AMD EPYC).", "phonopy, phonon density of states from given force constants (10 atoms): 4 s on 4 vCPUs (AMD EPYC).", "phonopy, phonon dispersion from given force constants (10 atoms): 2 s on 4 vCPUs (AMD EPYC).", "Together these used 86 vCPU-hours."]}}